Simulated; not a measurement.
{"formula": "BaZr(BO3)2", "space_group": "R-3", "property": "effective masses", "method": {"name": "r²SCAN without spin–orbit coupling or phonons, as the bare bands' conductivity masses, averaged over each edge's carriers at 300 K", "program": "The DFT code and BoltzTraP2 26.3.1", "known_error": "We have no test on bands as narrow as its holes', whose masses depend strongly on the functional, and whose real carriers often hop as small polarons, while in our tests the electrons' masses of 12 semiconductors were 8% off HSE06's."}, "notes": ["A carrier's mass is the harmonic mean over directions.", "The distance to the next band is the least at one k-point, among the states within 0.1 eV of the edge.", "Coordinates of k are in the reciprocal axes of the conventional cell.", "The remaining notes are on the crystal's structure and ground state.", "The gap in r²SCAN is typically 20 to 30% too narrow, by our tests."], "structure": {"cell": {"a": 5.182, "c": 16.957}, "sites": [["Ba", "3a", 0, 0, 0], ["Zr", "3b", 0, 0, 0.5], ["B", "6c", 0, 0, 0.2384], ["O", "18f", 0.0345, 0.4619, 0.9066]], "relaxed_in": "r²SCAN", "starting_structure": "a calculated one from the Alexandria database"}, "values": {"electron_mass_mₑ": 1.5, "electron_masses_by_direction_mₑ": {"in the ab plane": 1.2, "along c": 3.7}, "electron_density_of_states_mass_mₑ": 1.7, "effective_density_of_conduction_states_at_300_K_per_cm3": 5.3e+19, "conduction_bottom_at": "zone-boundary point k = (0, 0, 1.5)", "distance_to_the_next_conduction_band_eV": 0.4, "hole_mass_mₑ": 3.2, "hole_masses_by_direction_mₑ": {"in the ab plane": 2.4, "along c": 12}, "hole_density_of_states_mass_mₑ": 3.7, "effective_density_of_valence_states_at_300_K_per_cm3": 1.8e+20, "valence_top_at": "zone-boundary point k = (0, 0, 1.5)", "distance_to_the_next_valence_band_eV": 0.03}, "ground_state": {"method": "r²SCAN", "program": "dft", "energy_above_hull_meV_per_atom": 0, "magnetic_order": "none"}, "run_times": {"this_property": ["r²SCAN single point with band energies, 2 runs (10 atoms, 81 k-points): 9 s (bands at 42 k-points) and 10 s (bands at 78 k-points) on 4 vCPUs (AMD EPYC).", "r²SCAN single point with band energies, 3 runs (10 atoms, 81 k-points): from 10 s (bands at 200 k-points) to 12 s (bands at 320 k-points) on 16 vCPUs (AMD EPYC), summing to 33 s.", "BoltzTraP2, band interpolation and Boltzmann transport (10 atoms, 5 bands, 296 irreducible k-points): 9 s on 4 vCPUs (AMD EPYC).", "Together these used 11 vCPU-minutes."]}}